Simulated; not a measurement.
{"title": "Selective deposition: HfI₄ [hafnium tetraiodide] on a layer of the inhibitor SiMe₂(NMe₂)₂ [bis(dimethylamino)dimethylsilane] on bare W(110)", "layer": {"each_molecule_binds_by": "SiMe₂(NMe₂)₂ → SiC₄H₁₂N* + C₂H₆N*", "molecules_in_the_full_cell": 2, "molecules_per_nm2": 1.3, "note": "The layer is taken as given here, whether or not it would form and last at a process's temperature."}, "notation": "A star marks what is bound to the surface, and an inhibitor's group is written as its formula in square brackets.", "series": [{"series": "Selective deposition: HfI₄ [hafnium tetraiodide] on a layer of SiMe₂(NMe₂)₂ [bis(dimethylamino)dimethylsilane] on each surface", "what_changes": "the surface"}, {"series": "Selective deposition: each precursor on a layer of SiMe₂(NMe₂)₂ [bis(dimethylamino)dimethylsilane] on bare W(110)", "what_changes": "the precursor"}, {"series": "Selective deposition: HfI₄ [hafnium tetraiodide] on a layer of each inhibitor on bare W(110)", "what_changes": "the inhibitor"}], "method": {"slab": "The slab was cut from the bulk crystal, with 4 atomic layers. The lowest 2 are held at the bulk's places. Its pattern was then repeated in a wider cell. Learned potentials proposed the layer's packing. For this record DFT relaxed all but the 42 held atoms of the slab's 138 (W₈₄Si₂C₁₂H₃₆N₄), in a periodic cell of 12.94 by 12.94 Å at 118° (1.48 nm²) that is 30 Å high. Those atoms and that height are the full layer's.", "dft": "Plane-wave PAW DFT, with a cutoff of 510 eV (around which the plane waves fade out), a 2×2 mesh of k-points shifted from Γ by 0.5 and 0.5 of a step, Gaussian smearing of 0.2 eV and a dipole correction. Each gas is one molecule in a box, at the same cutoff. Structures were converged on r²SCAN+rVV10's own forces, to 0.05 eV/Å, or at worst 0.1, unless a doubt says otherwise, by our optimiser, in which a learned potential only chooses the next point. Each energy is then a single point with a search for lower electronic states, magnetic ones included. The values in optB88-vdW and rev-vdW-DF2 are such single points on r²SCAN+rVV10's structures, and not those methods' own minima or saddles.", "search": "The structures were proposed by the potential PET-MAD (PET-MAD-S 1.6, learned from r²SCAN without spin), with D3(BJ) added. For binding, the whole precursor was dropped on the layer from up to 32 starts, and the lowest were briefly annealed with the layer. A reaction's own start counts as bound too, unless the potential's way in to it has a hump that would hinder it. A lower start behind such a hump is noted, or listed as a reaction if it binds by over 1.8 eV. Each search's energies count from the lowest, in DFT, of a few forms of the layer alone, among them any lower one that it had itself made. These reactions were searched, unless a note says otherwise: the sort that is fastest on the clean face and up to two others, at the roomiest places that the layer leaves, and the likeliest of a few sorts of attack on the inhibitor. For each, the precursor was lowered into the layer from up to 32 starts, held with its bonds half made, and annealed. The lowest structures were climbed to saddles, or scanned along those bonds. Where the top was low, the precursor was also drawn back out by stages, to look for a higher point on its way in. DFT then converged the best path's top and its products, but didn't follow the path between them. A saddle has a negative curvature in DFT along the reacting bonds, and may have soft unstable motions besides. Where none was reached, the top is a structure that springs held, without the springs' energy, which can lie above or below the true saddle. Where the way in has a top too, the values are for the one whose free energy at 500 K is estimated to be higher, and each rate takes whichever is higher by its own method and temperature. A second learned potential also annealed some of the best structures, and its structure is used where DFT found that clearly lower. A lower pose or path, or another reaction altogether, may exist.", "states": "All of these are r²SCAN+rVV10's, unless a key names another method. An atom's number is its place in the cell, and a bonded neighbour is any atom within about 1.3 times the sum of the covalent radii, which at a saddle can be a mere contact. Energies count from the surface before the step, with any arriving gas far away. The dipole is the whole cell's, and is positive where its positive end is on top. The room above a site is the mean distance to the inhibitors' nearest heavy atom from points 1.5, 3 and 4.5 Å above it, each counted up to 6 Å. Positions are those of the precursor and the atoms that hold it, with the vacuum along +z.", "rates": "Rates are by transition-state theory, from each named method's energies on r²SCAN+rVV10's structures, with a value for each temperature. The spread is the range of the methods' logarithms. rev-vdW-DF2 and optB88-vdW are close kin, so their agreement shows little. Gases are ideal, with their translation, rigid rotation, symmetry number and spin. Vibrations from the clean face are r²SCAN+rVV10's harmonic ones for the same sort of state without the inhibitor, so they leave out any entropy that crowding takes. Estimated vibrations come from a rule of ours, which turns a gas's rigid motions into soft vibrations and is fitted to calculated ones, so their prefactors are only typical ones. On 919 calculated states, most of them outside that fit, it misses the free energy's thermal part by 12% on average (about 13-fold in a rate at 280 °C), and by far more with bulky ligands, so it's shifted to match a like calculated state where there is one. Every site is taken to cover 0.2 nm², to match the calculated one, to ignore its neighbours and to trap each molecule that strikes it while it's empty. Desorption follows from that by detailed balance. “At once” marks a constant over kT/h, about 10¹³ s⁻¹, where this theory fails and no spread is given. A reaction's rate is how fast an unreacted site is converted for good, if that were its only reaction. A product can fall back until its by-product leaves, or until a further step uses it up, which is assumed to take a second. Only the time that a site spends unreacted is counted, unless a reaction's note says otherwise, so a rate can exceed that step's. A reaction with no barrier, whose product lies below the bound molecule, is taken straight from the gas, with no wait as that molecule, so its rate is an upper limit. The rate includes the wait for a molecule, so it can't exceed the collisions, and methods that all reach that limit may still differ on the barrier. Tunnelling, other conformers and a weakly bound molecule's free gliding are left out, so the spread isn't the whole error. These are single steps on an ideal face, and not rates of growth."}, "known_errors": ["This method's transition states missed our check against measurements: r²SCAN+rVV10 put 18 of 19, mostly of small molecules on silicon and metals, lower against the gas than experiments do, and was off by 0.38 eV on average (76% of their mean size, or 3.7 decades in a rate at 250 °C), and rev-vdW-DF2 by 0.30 eV (59%). A second check judged r²SCAN+rVV10's mean errors by pass marks that we fixed beforehand. Its measurements are mostly of small molecules, and its desorptions mostly of weakly bound ones, near 200 K. The 55 free-energy barriers to desorption from metals were 22% off, mostly too high, which passes, but is no better than guessing one value for all (rev-vdW-DF2 was 30% off, mostly too low, and misses). Without Au and Ag r²SCAN+rVV10's error is 32%, which would miss. The 31 on bare oxides and graphite were 18% off, which passes (rev-vdW-DF2 was 29% off, and misses). The 20 prefactors of desorption were 1.5 decades off, mostly too high, which only just passes, but is no better than guessing one value for all. The 16 free-energy barriers to a first reaction on metals were 26% off, mostly too low, which misses (rev-vdW-DF2 was 26% off, mostly too low, and misses). The 14 free-energy barriers to a layer's decomposition on metals were 51% off, mostly too high, which misses, and is no better than guessing one value for all (rev-vdW-DF2 was 50% off, and misses). The worst was four times too high, in a perfect layer that left its fragments no free site, and 3 more layers gave no value. The 10 chances that a precursor reacts at a collision were 4.2 decades off, too high in 8, which misses, and is no better than guessing one value for all (rev-vdW-DF2 was 4.0 decades off, too high in 8, and misses). About half of those references are our estimates from the dose that saturates a face, whereas the calculation is for its best site. The 12 chances that H₂ or CH₄ reacts at a collision with a metal were 1.6 decades off, too high in 12, which passes (rev-vdW-DF2 was 1.0 decades off, too high in 10, and passes). The 43 full layers' densities were 27% off, which misses. On metals the outcome was right for 42 of 43 molecules that react on heating, and 18 of 27 that leave whole, which misses. Another 5 of its slowest cases hadn't ended. No rate was checked for a precursor of Mo, Ru or Hf, on a native oxide, or for any precursor on a layer.", "The layer is one packing in a small periodic cell, on an ideal slab, and a missing molecule repeats in every cell. A real layer has a range of gaps, and boundaries and dirt, and can spread aside to make room. A co-reactant can also change it, as by hydrolysing a silane's remaining ligands. So these numbers don't say whether a real film grows. No barrier in a layer has been checked against a measurement.", "Forty cases on layers were searched again, from another seed and with twice the effort. In r²SCAN+rVV10, 76 bound states moved by 0.06 eV on average (5% of the binding), and three were lower by 0.2 to 0.9 eV. 126 reactions' tops moved by 0.15 eV (13% of their mean distance from the gas's level): 12 were lower by 0.2 to 1.3 eV, and 14 higher by 0.2 to 1.0. So the fastest rate at 250 °C moved over a hundredfold on 17 of 75 faces. Both searches share their potentials and their rules for sites, and can miss the same path.", "Outside the rates, energies are electronic ones, extrapolated to no smearing, with no zero-point, thermal or entropy terms and no spin–orbit coupling. They hold for this slab and coverage, and the slab's size wasn't varied for this case.", "These are calculated steps on ideal slabs, and no forecast of whether or where a film grows, even where the methods agree. A rule that we built on such steps called 22 of 50 published cases of selective deposition rightly (44%), where always saying “no selectivity” gets 25."], "on_the_full_layer": {"the_layer_alone": {"room_above_the_roomiest_site_Å": 2.9, "work_function_eV": 3.09, "dipole_e_Å": 1.61}, "binding": {"value": {"quantity": "adsorption energy of the whole precursor, which is negative where it binds", "eV": {"r²SCAN+rVV10": -0.58, "optB88-vdW": -0.69, "rev-vdW-DF2": -0.5}, "agreement": "The slab's 3 methods with dispersion agree on the sign, and span 0.19 eV, or 33% of r²SCAN+rVV10's value."}, "held_by": "no bond or hydrogen bond, going by distances", "shortest_distances_Å": {"its I to an inhibitor's H": 3.1}, "height_of_its_Hf_above_the_undisturbed_layer's_highest_heavy_atom_Å": 3.2, "bader_charge_of_the_bound_molecule_e": -0.07, "notes_on_the_results": {"doubts": ["The whole precursor binds more strongly once it has entered between the inhibitors, which is listed as a reaction."]}}, "reactions": [{"sort": "scission of its Hf–I bond", "equation": "HfI₄ → HfI₃* + I*"}, {"sort": "an attack at the N that anchors the inhibitor, with a ligand going to the face's W", "equation": "[C₂H₆N]* + HfI₄ → I* + [C₂H₆N]HfI₃", "outcome": "DFT converged a saddle. On the way in between the inhibitors, the potential found no hump that lay above both its own top of the reaction and a level 1.1 eV under the gas.", "doubts": ["Some of these results are doubtful; see the notes after them."], "values": [{"quantity": "energy of the saddle, from the layer and the gas apart", "eV": {"r²SCAN+rVV10": 0.11, "optB88-vdW": 0.09, "rev-vdW-DF2": 0.26}, "agreement": "The slab's 3 methods with dispersion agree on the sign, and span 0.17 eV, or 155% of r²SCAN+rVV10's value."}, {"quantity": "barrier, from the bound precursor to the saddle", "eV": {"r²SCAN+rVV10": 0.7, "optB88-vdW": 0.78, "rev-vdW-DF2": 0.76}, "agreement": "The slab's 3 methods with dispersion span 0.08 eV, or 11% of r²SCAN+rVV10's value."}, {"quantity": "reaction energy with all the products on the surface, from the layer and the gas apart", "eV": {"r²SCAN+rVV10": -1.5, "optB88-vdW": -1.47, "rev-vdW-DF2": -1.31}, "agreement": "The slab's 3 methods with dispersion agree on the sign, and span 0.19 eV, or 13% of r²SCAN+rVV10's value."}, {"quantity": "reaction energy with its last product in the gas, from the layer and the gas apart", "eV": {"r²SCAN+rVV10": -1.1, "optB88-vdW": -0.91, "rev-vdW-DF2": -0.99}, "agreement": "The slab's 3 methods with dispersion agree on the sign, and span 0.19 eV, or 17% of r²SCAN+rVV10's value."}], "states": [{"state": "the reaction's top", "energy_eV": 0.11, "lengths_Å": {"Hf139–N104": 3.13, "Hf139–I140": 2.84, "I140–W69": 4.43}, "height_of_its_Hf_above_the_undisturbed_layer's_highest_heavy_atom_Å": 1.1, "bonded_neighbours_Å": {"W69": "10 W at 2.64 to 3.18", "N104": "C105 1.44, C103 1.46, W77 2.13", "Hf139": "H110 2.26, C105 2.64, I141 2.70, I143 2.72, I142 2.72, I140 2.84", "I140": "W74 2.82, W79 3.30, W78 3.36, Hf139 2.84"}, "bader_charges_e": {"W69": 0.0, "N104": -1.18, "Hf139": 1.97, "I140": -0.52}, "work_function_eV": 3.9, "dipole_e_Å": 0.94}, {"state": "the products on the surface", "energy_eV": -1.5, "lengths_Å": {"Hf139–N104": 1.96, "Hf139–I140": 4.86, "I140–W69": 2.85}, "height_of_its_Hf_above_the_undisturbed_layer's_highest_heavy_atom_Å": 2.7, "bonded_neighbours_Å": {"W69": "10 W at 2.65 to 3.19, I140 2.85", "N104": "C103 1.45, C105 1.46, Hf139 1.96", "Hf139": "N104 1.96, I142 2.68, I141 2.71, I143 2.71, C105 2.81", "I140": "W74 2.81, W69 2.85, W70 2.93"}, "bader_charges_e": {"W69": 0.08, "N104": -1.27, "Hf139": 2.12, "I140": -0.46}, "work_function_eV": 3.66, "dipole_e_Å": 1.14}, {"state": "the surface without what leaves", "energy_eV": -1.1, "lengths_Å": {"I140–W69": 4.29}, "bonded_neighbours_Å": {"W69": "10 W at 2.63 to 3.18", "I140": "W73 2.86, W74 2.88, W77 2.89"}, "bader_charges_e": {"W69": -0.03, "I140": -0.47}, "work_function_eV": 3.19, "dipole_e_Å": 1.52}], "positions_Å": {"the reaction's top": "W69 4.84 4.94 12.60; W74 7.35 6.00 12.67; W77 10.07 4.36 12.85; W78 9.88 7.11 12.74; W79 7.14 8.76 12.61; C103 11.20 3.45 15.61; N104 10.00 3.97 14.94; C105 8.79 3.53 15.57; H110 7.99 4.32 15.60; Hf139 8.75 5.39 17.44; I140 7.71 6.94 15.30; I141 6.59 4.18 18.51; I142 10.79 4.37 18.93; I143 8.70 7.73 18.82"}, "notes_on_the_results": {"doubts": ["Its saddle wasn't followed down to the reactants and the products.", "The surface without what leaves was built afresh from the undisturbed layer, which gave a lower form than the search's own. No path to that form was searched."]}}, {"sort": "the whole precursor's entry between the inhibitors, to bind there", "equation": "HfI₄ → HfI₄*, between the inhibitors"}], "rates": {"celsius": [150, 250, 350], "gas_pressure_Pa": 10, "log10_collisions_with_a_site_per_second": [4.0, 3.9, 3.9], "the_whole_molecule": {"vibrations": "estimated", "entropy_of_adsorption_J_per_mol_K_at_250_C_and_1_bar": -193, "desorption": {"log10_rate_constant_per_second": {"r²SCAN+rVV10": [12.2, "at once", "at once"], "rev-vdW-DF2": ["at once", "at once", "at once"], "optB88-vdW": [10.9, 12.2, "at once"]}}, "log10_share_of_sites_taken_if_it_did_not_react": {"r²SCAN+rVV10": [-8.2, -9.3, -10.1], "rev-vdW-DF2": [-9.2, -10.1, -10.8], "optB88-vdW": [-6.9, -8.3, -9.2], "spread": [2.3, 1.8, 1.6]}}, "reactions": [{"equation": "HfI₄ → HfI₃* + I*"}, {"equation": "[C₂H₆N]* + HfI₄ → I* + [C₂H₆N]HfI₃, where the inhibitor's group is in square brackets", "vibrations": "estimated", "over_its_transition_state_from_the_bound_molecule": {"log10_prefactor_per_second_at_250_C": 12.1, "arrhenius_activation_energy_eV_at_250_C": {"r²SCAN+rVV10": 0.69, "rev-vdW-DF2": 0.75, "optB88-vdW": 0.78}, "log10_rate_constant_per_second": {"r²SCAN+rVV10": [3.8, 5.4, 6.5], "rev-vdW-DF2": [3.1, 4.8, 6.0], "optB88-vdW": [2.8, 4.6, 5.8], "spread": [1.0, 0.8, 0.7]}}, "log10_reverse_rate_constant_per_second": {"r²SCAN+rVV10": [-6.7, -2.9, -0.3], "rev-vdW-DF2": [-6.1, -2.4, 0.1], "optB88-vdW": [-6.1, -2.4, 0.1], "spread": [0.6, 0.5, 0.4]}, "log10_chance_that_a_colliding_molecule_reacts_before_it_leaves": {"r²SCAN+rVV10": [-8.3, -7.9, -7.5], "rev-vdW-DF2": [-10.0, -9.2, -8.6], "optB88-vdW": [-8.1, -7.7, -7.3], "spread": [1.9, 1.5, 1.3]}, "log10_rate_per_site_per_second_if_it_were_the_only_reaction": {"r²SCAN+rVV10": [-4.3, -3.9, -3.6], "rev-vdW-DF2": [-6.1, -5.3, -4.7], "optB88-vdW": [-4.1, -3.7, -3.4], "spread": [2.0, 1.6, 1.3]}}, {"equation": "HfI₄ → HfI₄*, between the inhibitors"}]}}, "on_the_layer_with_one_molecule_missing": {"the_layer_alone": {"room_above_the_roomiest_site_Å": 4.9, "work_function_eV": 3.68, "dipole_e_Å": 1.12}, "binding": {"value": {"quantity": "adsorption energy of the whole precursor, which is negative where it binds", "eV": {"r²SCAN+rVV10": -4.54, "optB88-vdW": -3.8, "rev-vdW-DF2": -3.99}, "agreement": "The slab's 3 methods with dispersion agree on the sign, and span 0.74 eV, or 16% of r²SCAN+rVV10's value."}, "held_by": "bonding of its Hf to the face's W and bonding of its I to the face's W", "shortest_distances_Å": {"its Hf to the face's W": 2.79}, "height_of_its_Hf_above_the_undisturbed_layer's_highest_heavy_atom_Å": -1.3, "bader_charge_of_the_bound_molecule_e": -0.55}, "reactions": [{"sort": "scission of its Hf–I bond", "equation": "HfI₄ → HfI₃* + I*", "outcome": "DFT converged a saddle, which in the learned potential leads from the whole precursor to the products. On the way in between the inhibitors, the potential found no hump that lay above both its own top of the reaction and a level 1.1 eV under the gas. That top lies below the bound precursor, so no barrier from there was found.", "values": [{"quantity": "energy of the saddle, from the layer and the gas apart", "eV": {"r²SCAN+rVV10": -4.57, "optB88-vdW": -4.03, "rev-vdW-DF2": -4.12}, "agreement": "The slab's 3 methods with dispersion agree on the sign, and span 0.54 eV, or 12% of r²SCAN+rVV10's value."}, {"quantity": "that top less the same reaction's on the clean face, each from its own reactants apart, in its own cell and at its own best site, which needn't be the same one", "eV": {"r²SCAN+rVV10": 0.62, "optB88-vdW": 0.44, "rev-vdW-DF2": 0.59}, "agreement": "The slab's 3 methods with dispersion agree on the sign, and span 0.18 eV, or 29% of r²SCAN+rVV10's value."}, {"quantity": "reaction energy with all the products on the surface, from the layer and the gas apart", "eV": {"r²SCAN+rVV10": -4.83, "optB88-vdW": -4.19, "rev-vdW-DF2": -4.31}, "agreement": "The slab's 3 methods with dispersion agree on the sign, and span 0.64 eV, or 13% of r²SCAN+rVV10's value."}], "states": [{"state": "the reaction's top", "energy_eV": -4.57, "lengths_Å": {"Hf112–I113": 4.15, "I113–W64": 3.58}, "height_of_its_Hf_above_the_undisturbed_layer's_highest_heavy_atom_Å": -1.3, "bonded_neighbours_Å": {"W64": "10 W at 2.67 to 3.21, Hf112 2.80", "Hf112": "I115 2.76, I114 2.78, I116 3.06, W64 2.80, W82 2.84, W65 2.99, W81 3.30", "I113": "W84 2.82, W68 2.84"}, "bader_charges_e": {"W64": -0.2, "Hf112": 1.5, "I113": -0.44}, "work_function_eV": 3.99, "dipole_e_Å": 0.87}, {"state": "the products on the surface", "energy_eV": -4.83, "lengths_Å": {"Hf112–I113": 5.05, "I113–W64": 4.22}, "height_of_its_Hf_above_the_undisturbed_layer's_highest_heavy_atom_Å": -1.3, "bonded_neighbours_Å": {"W64": "10 W at 2.67 to 3.21, Hf112 2.78", "Hf112": "I115 2.77, I114 2.78, I116 3.07, W64 2.78, W82 2.84, W65 2.99, W81 3.28", "I113": "W68 2.86, W84 2.86, W67 2.89"}, "bader_charges_e": {"W64": -0.23, "Hf112": 1.49, "I113": -0.44}, "work_function_eV": 3.94, "dipole_e_Å": 0.91}]}, {"sort": "the reaction of a pose as DFT relaxed it", "equation": "HfI₄ → its products* (Hf–I parted)", "outcome": "A pose that the learned potential had reached from the gas, with springs keeping the precursor whole, reacted as DFT relaxed it. No barrier before that pose was searched for.", "values": [{"quantity": "reaction energy with all the products on the surface, from the layer and the gas apart", "eV": {"r²SCAN+rVV10": -4.8, "optB88-vdW": -4.12, "rev-vdW-DF2": -4.26}, "agreement": "The slab's 3 methods with dispersion agree on the sign, and span 0.68 eV, or 14% of r²SCAN+rVV10's value."}], "states": [{"state": "the products on the surface", "energy_eV": -4.8, "height_of_its_Hf_above_the_undisturbed_layer's_highest_heavy_atom_Å": -1.3, "bonded_neighbours_Å": {"Hf112": "I116 2.78, I114 2.79, I113 3.06, I115 3.41, W64 2.79, W82 2.83, W65 2.98, W81 3.33"}, "bader_charges_e": {"Hf112": 1.52}, "work_function_eV": 3.95, "dipole_e_Å": 0.9}], "positions_Å": {"the products on the surface": "W64 2.34 3.82 12.67; W66 -0.56 8.25 12.68; W68 5.01 2.21 12.62; W78 -3.08 7.07 12.63; W81 -0.20 2.77 12.77; W82 -0.42 5.49 12.62; W84 2.48 1.03 12.66; Hf112 1.13 4.93 14.93; I113 -1.24 6.86 15.08; I114 -0.42 2.73 15.67; I115 3.36 2.36 14.96; I116 2.63 5.74 17.12"}}], "not_searched": ["No further reaction was searched, since in the learned potential the precursor reacts freely with the face itself."], "note_on_the_rates": "The bound precursor hardly leaves at these temperatures, so its metal is taken up however slowly it then reacts.", "rates": {"celsius": [150, 250, 350], "gas_pressure_Pa": 10, "log10_collisions_with_a_site_per_second": [4.0, 3.9, 3.9], "the_whole_molecule": {"vibrations": "estimated", "entropy_of_adsorption_J_per_mol_K_at_250_C_and_1_bar": -212, "desorption": {"log10_prefactor_per_second_at_250_C": 18.8, "arrhenius_activation_energy_eV_at_250_C": {"r²SCAN+rVV10": 4.48, "rev-vdW-DF2": 3.92, "optB88-vdW": 3.73}, "log10_rate_constant_per_second": {"r²SCAN+rVV10": [-34.6, -24.3, -17.4], "rev-vdW-DF2": [-27.9, -19.0, -12.9], "optB88-vdW": [-25.7, -17.2, -11.4], "spread": [8.9, 7.1, 6.0]}}, "log10_share_of_sites_taken_if_it_did_not_react": {"r²SCAN+rVV10": [0.0, 0.0, 0.0], "rev-vdW-DF2": [0.0, 0.0, 0.0], "optB88-vdW": [0.0, 0.0, 0.0], "spread": [0.0, 0.0, 0.0]}}, "reactions": [{"equation": "HfI₄ → HfI₃* + I*", "note": "By r²SCAN+rVV10 at 250 °C its product mostly falls back, so its rate rests on the assumed further step, and would be higher if that is quicker, as when its parts move apart on the metal or one of them desorbs.", "vibrations": "from the clean face and estimated", "over_its_transition_state_from_the_bound_molecule": {"log10_prefactor_per_second_at_250_C": 13.1, "log10_rate_constant_per_second": {"r²SCAN+rVV10": ["at once", 13.0, 13.0], "rev-vdW-DF2": ["at once", "at once", "at once"], "optB88-vdW": ["at once", "at once", "at once"]}}, "log10_rate_per_site_per_second_if_it_were_the_only_reaction": {"r²SCAN+rVV10": [3.5, 3.1, 2.8], "rev-vdW-DF2": [3.7, 3.3, 3.0], "optB88-vdW": [3.9, 3.7, 3.4], "spread": [0.4, 0.6, 0.6]}}, {"equation": "HfI₄ → its products* (Hf–I parted)", "note": "No barrier was found on the path to its product, so its rate is an upper limit.", "vibrations": "estimated", "log10_chance_that_a_colliding_molecule_reacts_before_it_leaves": {"r²SCAN+rVV10": [0.0, 0.0, 0.0], "rev-vdW-DF2": [0.0, 0.0, 0.0], "optB88-vdW": [0.0, 0.0, 0.0], "spread": [0.0, 0.0, 0.0]}, "log10_rate_per_site_per_second_if_it_were_the_only_reaction": {"r²SCAN+rVV10": [4.0, 3.9, 3.9], "rev-vdW-DF2": [4.0, 3.9, 3.9], "optB88-vdW": [4.0, 3.9, 3.9], "spread": [0.0, 0.0, 0.0]}}]}}, "run_times": ["annealing of the layer with the learned potential PET-MAD and D3(BJ), 2 runs (111 to 138 atoms): 245 to 352 s each on 16 vCPUs (AMD EPYC).", "search for the precursor's poses on the layer with the learned potential PET-MAD and D3(BJ), 2 runs (116 to 143 atoms): 557 to 670 s each on 16 vCPUs (AMD EPYC).", "search for the precursor's reaction in the layer with the learned potential PET-MAD and D3(BJ), 3 runs (116 to 143 atoms): 1,862 to 5,471 s each on 16 vCPUs (AMD EPYC).", "r²SCAN+rVV10 relaxation of a molecule in the DFT code, with the learned potential PET-MAD choosing the steps, 2 runs (5 to 13 atoms): 16 to 46 s each on 8 vCPUs (AMD EPYC, Intel Xeon).", "r²SCAN+rVV10 single point of a molecule in the DFT code, with a search for lower electronic states, 2 runs (5 to 13 atoms): 25 to 70 s each on 8 vCPUs (AMD EPYC).", "r²SCAN+rVV10 relaxation, with the learned potential PET-MAD choosing the steps, 11 runs (111 to 143 atoms): 76 to 590 s each on 16 vCPUs (AMD EPYC, Intel Xeon).", "anneals by molecular dynamics, and relaxations with a learned potential, and not DFT, 5 runs (116 to 143 atoms): 64 to 151 s each on one shared H100.", "r²SCAN+rVV10 single point, with a search for lower electronic states, 15 runs (111 to 143 atoms): 858 to 2,450 s each on 16 vCPUs (AMD EPYC, Intel Xeon).", "r²SCAN+rVV10 held relaxation, with the learned potential PET-MAD choosing the steps (143 atoms): 294 s on 16 vCPUs (AMD EPYC).", "r²SCAN+rVV10 search for a saddle in the DFT code, with the learned potential PET-MAD choosing the steps, 3 runs (116 to 143 atoms): 347 to 1,625 s each on 16 vCPUs (AMD EPYC, Intel Xeon).", "rev-vdW-DF2 single point, with a search for lower electronic states, 15 runs (111 to 143 atoms): 456 to 3,327 s each on 16 vCPUs (AMD EPYC, Intel Xeon).", "optB88-vdW single point, with a search for lower electronic states, 15 runs (111 to 143 atoms): 481 to 4,064 s each on 16 vCPUs (AMD EPYC, Intel Xeon).", "rev-vdW-DF2 single point of a molecule in the DFT code, with a search for lower electronic states, 2 runs (5 to 13 atoms): 19 to 76 s each on 8 vCPUs (AMD EPYC, Intel Xeon).", "optB88-vdW single point of a molecule in the DFT code, with a search for lower electronic states, 2 runs (5 to 13 atoms): 19 to 34 s each on 8 vCPUs (AMD EPYC)."]}